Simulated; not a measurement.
{"material": "amorphous Ga₀.₆La₀.₄O₁.₅ on GaN", "family": "amorphous insulators on GaN and silicon carbide", "design": {"channel": "GaN", "host": "Ga", "guest": "La", "share": 0.4, "nitrogen": 0}, "what": "one periodic stack of amorphous Ga₀.₆La₀.₄O₁.₅ and GaN(0001), with two interfaces", "formula": "Ga148La18H18N120O78", "method": "Quenched from the melt with the learned potential PET-MAD, and partly relaxed in r²SCAN with the channel's inner planes held. The barriers use this stack's line-up, HSE06 edges for the channel, and dielectric-dependent PBE0 edges for the vibrating glass. The channel is two mirrored halves, whose backs are capped with hydrogen and face each other across a gap.", "check_against_measurements": {"summary": "Barriers for holes were compared with 18 photoemission values from three groups, mostly of simple oxides on GaN. A change of insulator within one group's values was 0.63 eV off, against 1.03 eV for predicting no change, but among the metal oxides alone it was hardly better than predicting no change. Barriers for electrons failed the same check (1.6 eV off, no better than no change), and oxynitrides, the interface's own dipole and the other properties are unchecked.", "properties": {"barrier for holes": {"bar": "missed, with an error in a change of 0.63 eV, where 0.5 was allowed and predicting no change gives 1.03", "least_change_taken_as_resolved": "0.65 eV"}}, "failed": {"barrier for electrons": "an error in a change of 1.63 eV, against a bar of 0.50 and 1.60 for predicting no change"}}, "known_limit": "Against 12 measured cases on GaN and SiC, ten of this method's conduction edges were within about 0.8 eV, as often high as low. MgO's was about 3 eV too low, and that of an oxide of Al and Ti 1.5 eV too high. So a change in the barrier for electrons between insulators was no better than predicting none.", "caveats": ["By our own rule, a cell is partly crystallised if its cations' strongest Bragg peak is over half a perfect crystal's. Glassy ones have 0.15 to 0.4 of it, and some lie between.", "The hybrid's gaps of these glasses can miss those of real films by about 2 eV either way. Silica's is 9.9 eV against a measured 8.9 (Afanas'ev and Stesmans, 2000), and MgO's barriers on GaN are 2.3 eV for holes and 0.1 for electrons, against a measured 1.2 and 2.8 (Supardan and colleagues, 2019)."], "against_photoemission": "This very pair wasn't compared. In the check's Ga₂O₃ on GaN, the insulator's conduction edge over the channel's valence edge is 0.38 eV below one group's measured value, and the barrier for holes is within 0.1 eV of one group's measured value. This design may miss by another amount.", "quench_ps": 13.8, "partly_crystallised": false, "strongest_bragg_peak_of_the_cations": 0.382, "barriers_ev": {"electrons": 1.349, "holes": 0.693}, "r2scan_gap_at_one_k_point_ev": 2.188, "largest_force_left_ev_angstrom": 0.447, "structure_from_learned_potential": {"lattice_angstrom": [[9.567, 5.524, 0.0], [-9.567, 5.524, 0.0], [0.0, 0.0, 47.158]], "sites_fractional": [["Ga", 0.9987, 0.4923, 0.5946], ["Ga", 0.1672, 0.833, 0.5943], ["Ga", 0.0016, 0.0008, 0.5959], ["Ga", 0.1724, 0.3377, 0.5967], ["Ga", 0.3399, 0.6673, 0.5967], ["Ga", 0.3329, 0.1662, 0.5904], ["Ga", 0.504, 0.4971, 0.5946], ["Ga", 0.6733, 0.8309, 0.5987], ["Ga", 0.5013, 0.9981, 0.5859], ["Ga", 0.67, 0.3316, 0.591], ["Ga", 0.8362, 0.6645, 0.5948], ["Ga", 0.8349, 0.1621, 0.5963], ["N", 0.1689, 0.6642, 0.5831], ["N", 0.3337, 0.9976, 0.5795], ["N", 0.1661, 0.1683, 0.5811], ["N", 0.3395, 0.5027, 0.5818], ["N", 0.5062, 0.8326, 0.5821], ["N", 0.5024, 0.3316, 0.5797], ["N", 0.6692, 0.6653, 0.5822], ["N", 0.834, 0.9959, 0.5822], ["N", 0.6699, 0.1641, 0.5802], ["N", 0.8369, 0.4991, 0.5803], ["N", 0.0012, 0.8334, 0.5814], ["N", 0.0009, 0.3286, 0.5817], ["Ga", 0.167, 0.6659, 0.5405], ["Ga", 0.3315, 0.9993, 0.5379], ["Ga", 0.1647, 0.1671, 0.5397], ["Ga", 0.3336, 0.4997, 0.5403], ["Ga", 0.5011, 0.8301, 0.5395], ["Ga", 0.5004, 0.3342, 0.5387], ["Ga", 0.6672, 0.6669, 0.5404], ["Ga", 0.8331, 0.999, 0.5407], ["Ga", 0.6696, 0.168, 0.5384], ["Ga", 0.835, 0.5013, 0.5392], ["Ga", 0.9996, 0.8337, 0.54], ["Ga", 0.0004, 0.3324, 0.5403], ["N", 0.0, 0.5, 0.5263], ["N", 0.1667, 0.8333, 0.5263], ["N", 0.0, 0.0, 0.5263], ["N", 0.1667, 0.3333, 0.5263], ["N", 0.3333, 0.6667, 0.5263], ["N", 0.3333, 0.1667, 0.5263], ["N", 0.5, 0.5, 0.5263], ["N", 0.6667, 0.8333, 0.5263], ["N", 0.5, 0.0, 0.5263], ["N", 0.6667, 0.3333, 0.5263], ["N", 0.8333, 0.6667, 0.5263], ["N", 0.8333, 0.1667, 0.5263], ["Ga", 0.0, 0.5, 0.4848], ["Ga", 0.1667, 0.8333, 0.4848], ["Ga", 0.0, 0.0, 0.4848], ["Ga", 0.1667, 0.3333, 0.4848], ["Ga", 0.3333, 0.6667, 0.4848], ["Ga", 0.3333, 0.1667, 0.4848], ["Ga", 0.5, 0.5, 0.4848], ["Ga", 0.6667, 0.8333, 0.4848], ["Ga", 0.5, 0.0, 0.4848], ["Ga", 0.6667, 0.3333, 0.4848], ["Ga", 0.8333, 0.6667, 0.4848], ["Ga", 0.8333, 0.1667, 0.4848], ["N", 0.1667, 0.6667, 0.4712], ["N", 0.3333, 1.0, 0.4712], ["N", 0.1667, 0.1667, 0.4712], ["N", 0.3333, 0.5, 0.4712], ["N", 0.5, 0.8333, 0.4712], ["N", 0.5, 0.3333, 0.4712], ["N", 0.6667, 0.6667, 0.4712], ["N", 0.8333, 1.0, 0.4712], ["N", 0.6667, 0.1667, 0.4712], ["N", 0.8333, 0.5, 0.4712], ["N", 0.0, 0.8333, 0.4712], ["N", 1.0, 0.3333, 0.4712], ["Ga", 0.1667, 0.6667, 0.4297], ["Ga", 0.3333, 1.0, 0.4297], ["Ga", 0.1667, 0.1667, 0.4297], ["Ga", 0.3333, 0.5, 0.4297], ["Ga", 0.5, 0.8333, 0.4297], ["Ga", 0.5, 0.3333, 0.4297], ["Ga", 0.6667, 0.6667, 0.4297], ["Ga", 0.8333, 1.0, 0.4297], ["Ga", 0.6667, 0.1667, 0.4297], ["Ga", 0.8333, 0.5, 0.4297], ["Ga", 0.0, 0.8333, 0.4297], ["Ga", 1.0, 0.3333, 0.4297], ["N", 0.0, 0.5, 0.4162], ["N", 0.1667, 0.8333, 0.4162], ["N", 0.0, 0.0, 0.4162], ["N", 0.1667, 0.3333, 0.4162], ["N", 0.3333, 0.6667, 0.4162], ["N", 0.3333, 0.1667, 0.4162], ["N", 0.5, 0.5, 0.4162], ["N", 0.6667, 0.8333, 0.4162], ["N", 0.5, 0.0, 0.4162], ["N", 0.6667, 0.3333, 0.4162], ["N", 0.8333, 0.6667, 0.4162], ["N", 0.8333, 0.1667, 0.4162], ["Ga", 0.0, 0.5, 0.3747], ["Ga", 0.1667, 0.8333, 0.3747], ["Ga", 0.0, 0.0, 0.3747], ["Ga", 0.1667, 0.3333, 0.3747], ["Ga", 0.3333, 0.6667, 0.3747], ["Ga", 0.3333, 0.1667, 0.3747], ["Ga", 0.5, 0.5, 0.3747], ["Ga", 0.6667, 0.8333, 0.3747], ["Ga", 0.5, 0.0, 0.3747], ["Ga", 0.6667, 0.3333, 0.3747], ["Ga", 0.8333, 0.6667, 0.3747], ["Ga", 0.8333, 0.1667, 0.3747], ["N", 0.1667, 0.6667, 0.3611], ["N", 0.3333, 1.0, 0.3611], ["N", 0.1667, 0.1667, 0.3611], ["N", 0.3333, 0.5, 0.3611], ["N", 0.5, 0.8333, 0.3611], ["N", 0.5, 0.3333, 0.3611], ["N", 0.6667, 0.6667, 0.3611], ["N", 0.8333, 1.0, 0.3611], ["N", 0.6667, 0.1667, 0.3611], ["N", 0.8333, 0.5, 0.3611], ["N", 0.0, 0.8333, 0.3611], ["N", 1.0, 0.3333, 0.3611], ["H", 0.3333, 1.0, 0.3395], ["H", 0.1667, 0.1667, 0.3395], ["H", 0.3333, 0.5, 0.3395], ["H", 0.5, 0.8333, 0.3395], ["H", 0.6667, 0.6667, 0.3395], ["H", 0.6667, 0.1667, 0.3395], ["H", 0.8333, 0.5, 0.3395], ["H", 0.0, 0.8333, 0.3395], ["H", 1.0, 0.3333, 0.3395], ["Ga", 0.0004, 0.4979, 0.0026], ["Ga", 0.1644, 0.833, 0.0004], ["Ga", 0.9931, 0.997, 0.9987], ["Ga", 0.1653, 0.3282, 0.9978], ["Ga", 0.3355, 0.6645, 0.9999], ["Ga", 0.3297, 0.1637, 0.0047], ["Ga", 0.4994, 0.4974, 0.9985], ["Ga", 0.665, 0.8301, 1.0], ["Ga", 0.4977, 0.9967, 0.0005], ["Ga", 0.6668, 0.3339, 0.0026], ["Ga", 0.8361, 0.6686, 0.0001], ["Ga", 0.8284, 0.1635, 0.0029], ["N", 0.168, 0.6673, 0.013], ["N", 0.3327, 0.9954, 0.0146], ["N", 0.1586, 0.1625, 0.0139], ["N", 0.3307, 0.4952, 0.0125], ["N", 0.5004, 0.8325, 0.014], ["N", 0.499, 0.3335, 0.0144], ["N", 0.6662, 0.6636, 0.0131], ["N", 0.8303, 0.9967, 0.0136], ["N", 0.6613, 0.1635, 0.0143], ["N", 0.8346, 0.5006, 0.0149], ["N", 0.0011, 0.8364, 0.0137], ["N", 0.9998, 0.3299, 0.0139], ["Ga", 0.1676, 0.6674, 0.055], ["Ga", 0.3335, 0.9987, 0.0557], ["Ga", 0.1641, 0.1663, 0.0551], ["Ga", 0.3329, 0.4988, 0.0543], ["Ga", 0.5004, 0.8333, 0.0552], ["Ga", 0.5004, 0.3347, 0.0556], ["Ga", 0.6664, 0.6659, 0.0546], ["Ga", 0.8333, 0.9988, 0.0552], ["Ga", 0.6655, 0.1659, 0.0557], ["Ga", 0.8337, 0.5007, 0.0557], ["Ga", 0.0004, 0.8342, 0.055], ["Ga", 0.001, 0.333, 0.0553], ["N", 0.0, 0.5, 0.0686], ["N", 0.1667, 0.8333, 0.0686], ["N", 0.0, 0.0, 0.0686], ["N", 0.1667, 0.3333, 0.0686], ["N", 0.3333, 0.6667, 0.0686], ["N", 0.3333, 0.1667, 0.0686], ["N", 0.5, 0.5, 0.0686], ["N", 0.6667, 0.8333, 0.0686], ["N", 0.5, 0.0, 0.0686], ["N", 0.6667, 0.3333, 0.0686], ["N", 0.8333, 0.6667, 0.0686], ["N", 0.8333, 0.1667, 0.0686], ["Ga", 0.0, 0.5, 0.1101], ["Ga", 0.1667, 0.8333, 0.1101], ["Ga", 0.0, 0.0, 0.1101], ["Ga", 0.1667, 0.3333, 0.1101], ["Ga", 0.3333, 0.6667, 0.1101], ["Ga", 0.3333, 0.1667, 0.1101], ["Ga", 0.5, 0.5, 0.1101], ["Ga", 0.6667, 0.8333, 0.1101], ["Ga", 0.5, 0.0, 0.1101], ["Ga", 0.6667, 0.3333, 0.1101], ["Ga", 0.8333, 0.6667, 0.1101], ["Ga", 0.8333, 0.1667, 0.1101], ["N", 0.1667, 0.6667, 0.1237], ["N", 0.3333, 1.0, 0.1237], ["N", 0.1667, 0.1667, 0.1237], ["N", 0.3333, 0.5, 0.1237], ["N", 0.5, 0.8333, 0.1237], ["N", 0.5, 0.3333, 0.1237], ["N", 0.6667, 0.6667, 0.1237], ["N", 0.8333, 1.0, 0.1237], ["N", 0.6667, 0.1667, 0.1237], ["N", 0.8333, 0.5, 0.1237], ["N", 0.0, 0.8333, 0.1237], ["N", 1.0, 0.3333, 0.1237], ["Ga", 0.1667, 0.6667, 0.1652], ["Ga", 0.3333, 1.0, 0.1652], ["Ga", 0.1667, 0.1667, 0.1652], ["Ga", 0.3333, 0.5, 0.1652], ["Ga", 0.5, 0.8333, 0.1652], ["Ga", 0.5, 0.3333, 0.1652], ["Ga", 0.6667, 0.6667, 0.1652], ["Ga", 0.8333, 1.0, 0.1652], ["Ga", 0.6667, 0.1667, 0.1652], ["Ga", 0.8333, 0.5, 0.1652], ["Ga", 0.0, 0.8333, 0.1652], ["Ga", 1.0, 0.3333, 0.1652], ["N", 0.0, 0.5, 0.1788], ["N", 0.1667, 0.8333, 0.1788], ["N", 0.0, 0.0, 0.1788], ["N", 0.1667, 0.3333, 0.1788], ["N", 0.3333, 0.6667, 0.1788], ["N", 0.3333, 0.1667, 0.1788], ["N", 0.5, 0.5, 0.1788], ["N", 0.6667, 0.8333, 0.1788], ["N", 0.5, 0.0, 0.1788], ["N", 0.6667, 0.3333, 0.1788], ["N", 0.8333, 0.6667, 0.1788], ["N", 0.8333, 0.1667, 0.1788], ["Ga", 0.0, 0.5, 0.2203], ["Ga", 0.1667, 0.8333, 0.2203], ["Ga", 0.0, 0.0, 0.2203], ["Ga", 0.1667, 0.3333, 0.2203], ["Ga", 0.3333, 0.6667, 0.2203], ["Ga", 0.3333, 0.1667, 0.2203], ["Ga", 0.5, 0.5, 0.2203], ["Ga", 0.6667, 0.8333, 0.2203], ["Ga", 0.5, 0.0, 0.2203], ["Ga", 0.6667, 0.3333, 0.2203], ["Ga", 0.8333, 0.6667, 0.2203], ["Ga", 0.8333, 0.1667, 0.2203], ["N", 0.1667, 0.6667, 0.2339], ["N", 0.3333, 1.0, 0.2339], ["N", 0.1667, 0.1667, 0.2339], ["N", 0.3333, 0.5, 0.2339], ["N", 0.5, 0.8333, 0.2339], ["N", 0.5, 0.3333, 0.2339], ["N", 0.6667, 0.6667, 0.2339], ["N", 0.8333, 1.0, 0.2339], ["N", 0.6667, 0.1667, 0.2339], ["N", 0.8333, 0.5, 0.2339], ["N", 0.0, 0.8333, 0.2339], ["N", 1.0, 0.3333, 0.2339], ["H", 0.3333, 1.0, 0.2555], ["H", 0.1667, 0.1667, 0.2555], ["H", 0.3333, 0.5, 0.2555], ["H", 0.5, 0.8333, 0.2555], ["H", 0.6667, 0.6667, 0.2555], ["H", 0.6667, 0.1667, 0.2555], ["H", 0.8333, 0.5, 0.2555], ["H", 0.0, 0.8333, 0.2555], ["H", 1.0, 0.3333, 0.2555], ["Ga", 0.1838, 0.0159, 0.647], ["La", 0.8496, 0.5495, 0.8287], ["O", 0.5822, 0.5198, 0.7527], ["O", 0.7676, 0.6806, 0.7998], ["Ga", 0.1847, 0.7607, 0.8283], ["Ga", 0.3053, 0.6576, 0.8883], ["O", 0.043, 0.6953, 0.8017], ["O", 0.4938, 0.9908, 0.9592], ["O", 0.6769, 0.8196, 0.6375], ["O", 0.9284, 0.7225, 0.7454], ["La", 0.4845, 0.2787, 0.9333], ["O", 0.4382, 0.6319, 0.9073], ["O", 0.2328, 0.1001, 0.9141], ["O", 0.1738, 0.2513, 0.8525], ["O", 0.6238, 0.6579, 0.6918], ["O", 0.2606, 0.7697, 0.9102], ["La", 0.8437, 0.7953, 0.6711], ["O", 0.6437, 0.0711, 0.8216], ["O", 0.4134, 0.7821, 0.8583], ["La", 0.4048, 0.5437, 0.6663], ["O", 0.6991, 0.8452, 0.852], ["O", 0.2475, 0.9609, 0.7398], ["O", 0.8165, 0.1448, 0.6345], ["O", 0.9685, 0.0396, 0.7682], ["Ga", 0.5377, 0.6605, 0.9407], ["La", 0.3538, 0.207, 0.7188], ["O", 0.1866, 0.8614, 0.633], ["La", 0.4357, 0.3885, 0.7946], ["Ga", 0.1654, 0.0145, 0.9479], ["Ga", 0.4138, 0.7035, 0.8232], ["Ga", 0.5763, 0.6536, 0.7293], ["O", 0.4972, 0.4952, 0.9592], ["O", 0.8183, 0.1664, 0.9635], ["Ga", 0.1826, 0.8789, 0.7049], ["O", 0.5853, 0.2428, 0.7306], ["Ga", 0.3291, 0.8202, 0.9458], ["O", 0.5843, 0.9427, 0.7135], ["Ga", 0.4738, 0.072, 0.8157], ["O", 0.7025, 0.7034, 0.9178], ["O", 0.8318, 0.6867, 0.8674], ["O", 0.0229, 0.7292, 0.6908], ["O", 0.3021, 0.8119, 0.6972], ["O", 0.9048, 0.1137, 0.8229], ["La", 0.6151, 0.0015, 0.8693], ["La", 0.165, 0.666, 0.6596], ["O", 0.7169, 0.979, 0.914], ["O", 0.4641, 0.1071, 0.8541], ["O", 0.3088, 0.9136, 0.8076], ["O", 0.5944, 0.4258, 0.8337], ["Ga", 0.8228, 0.2068, 0.8079], ["O", 0.5009, 0.786, 0.7915], ["O", 0.6869, 0.816, 0.7489], ["O", 0.1914, 0.0287, 0.6854], ["O", 0.1558, 0.5955, 0.7569], ["O", 0.3393, 0.1609, 0.6298], ["Ga", 0.8207, 0.4791, 0.6473], ["Ga", 0.1166, 0.2285, 0.7696], ["O", 0.1872, 0.3672, 0.6348], ["Ga", 0.5002, 0.3033, 0.6447], ["O", 0.5119, 0.211, 0.7895], ["O", 0.6424, 0.1837, 0.9131], ["O", 0.6669, 0.8284, 0.9609], ["Ga", 0.7672, 0.609, 0.7645], ["Ga", 0.8104, 0.8878, 0.9292], ["La", 0.0889, 0.8989, 0.7783], ["O", 0.7852, 0.2067, 0.6919], ["O", 0.0918, 0.7078, 0.8614], ["Ga", 0.2132, 0.431, 0.8392], ["O", 0.8548, 0.0027, 0.6857], ["Ga", 0.6739, 0.2817, 0.6962], ["O", 0.7565, 0.1697, 0.7706], ["Ga", 0.8135, 0.33, 0.8979], ["Ga", 0.0979, 0.5023, 0.7901], ["O", 0.5068, 0.4651, 0.6337], ["Ga", 0.0763, 0.1208, 0.8249], ["La", 0.8151, 0.0602, 0.7315], ["O", 0.6669, 0.326, 0.6305], ["O", 0.9848, 0.9769, 0.9577], ["La", 0.5831, 0.5963, 0.8731], ["O", 0.2918, 0.3246, 0.7515], ["O", 0.9864, 0.4775, 0.963], ["O", 0.8603, 0.5027, 0.9123], ["O", 0.1874, 0.8578, 0.9599], ["O", 0.7966, 0.4552, 0.7677], ["O", 0.7942, 0.4661, 0.6857], ["O", 0.3599, 0.6863, 0.9613], ["Ga", 0.8383, 0.5037, 0.9507], ["O", 0.1926, 0.4771, 0.876], ["O", 0.8754, 0.6721, 0.9624], ["La", 0.7437, 0.8791, 0.7976], ["O", 0.0476, 0.3, 0.7405], ["O", 0.2679, 0.3389, 0.6933], ["O", 0.7538, 0.3213, 0.8619], ["O", 0.021, 0.0063, 0.6352], ["O", 0.313, 0.1562, 0.9667], ["O", 0.2081, 0.1568, 0.7972], ["La", 0.0154, 0.7439, 0.9009], ["Ga", 0.9819, 0.3193, 0.9489], ["O", 0.5125, 0.3668, 0.8895], ["O", 0.6793, 0.3496, 0.9636], ["La", 0.1232, 0.2217, 0.8997], ["O", 0.1641, 0.3742, 0.7993], ["O", 0.5047, 0.2388, 0.6793], ["O", 0.0005, 0.9339, 0.8327], ["O", 0.9473, 0.9532, 0.8972], ["O", 0.4111, 0.5368, 0.8323], ["O", 0.3873, 0.6027, 0.7242], ["La", 0.6423, 0.9782, 0.6662], ["Ga", 0.5682, 0.2938, 0.8603], ["O", 0.8435, 0.6454, 0.6337], ["La", 0.4022, 0.8139, 0.7424], ["Ga", 0.2165, 0.4269, 0.7223], ["Ga", 0.6664, 0.0702, 0.9394], ["O", 0.9466, 0.2878, 0.9107], ["O", 0.934, 0.3966, 0.811], ["La", 0.0081, 0.2481, 0.6659], ["La", 0.9693, 0.5429, 0.7261], ["Ga", 0.8724, 0.8706, 0.8616], ["O", 0.1232, 0.4849, 0.6937], ["Ga", 0.6638, 0.2684, 0.7653], ["O", 0.3602, 0.6891, 0.6355], ["O", 0.2175, 0.6091, 0.8208], ["O", 0.9744, 0.4726, 0.6342], ["O", 0.134, 0.3077, 0.9585]]}, "structure_after_r2scan": {"lattice_angstrom": [[9.567, 5.524, 0.0], [-9.567, 5.524, 0.0], [0.0, 0.0, 47.158]], "sites_fractional": [["Ga", 0.0018, 0.4979, 0.5955], ["Ga", 0.1685, 0.8355, 0.5942], ["Ga", 0.0027, 0.002, 0.5961], ["Ga", 0.1725, 0.3392, 0.5975], ["Ga", 0.3381, 0.6696, 0.5975], ["Ga", 0.335, 0.1693, 0.591], ["Ga", 0.504, 0.5009, 0.5947], ["Ga", 0.6728, 0.8338, 0.5978], ["Ga", 0.5011, 0.0002, 0.5863], ["Ga", 0.6713, 0.3343, 0.5918], ["Ga", 0.8357, 0.6658, 0.5946], ["Ga", 0.8398, 0.1671, 0.5967], ["N", 0.17, 0.6677, 0.5825], ["N", 0.3346, 0.0007, 0.5793], ["N", 0.1677, 0.1703, 0.5813], ["N", 0.339, 0.5053, 0.582], ["N", 0.5047, 0.8339, 0.5818], ["N", 0.5042, 0.3349, 0.5799], ["N", 0.6696, 0.6679, 0.5817], ["N", 0.8362, 0.9996, 0.582], ["N", 0.671, 0.1665, 0.5807], ["N", 0.8379, 0.5006, 0.5804], ["N", 0.0017, 0.8344, 0.5813], ["N", 0.0037, 0.3341, 0.5818], ["Ga", 0.1671, 0.6662, 0.5408], ["Ga", 0.3316, 0.9996, 0.5382], ["Ga", 0.1649, 0.1675, 0.5402], ["Ga", 0.3334, 0.5002, 0.5408], ["Ga", 0.5007, 0.8302, 0.5398], ["Ga", 0.5007, 0.3346, 0.5391], ["Ga", 0.6672, 0.6671, 0.5405], ["Ga", 0.8337, 0.9997, 0.5409], ["Ga", 0.6698, 0.1684, 0.5389], ["Ga", 0.8352, 0.5014, 0.5396], ["Ga", 0.9996, 0.8338, 0.5402], ["Ga", 0.001, 0.3335, 0.5407], ["N", 0.0, 0.5, 0.5263], ["N", 0.1667, 0.8333, 0.5263], ["N", 0.0, 0.0, 0.5263], ["N", 0.1667, 0.3333, 0.5263], ["N", 0.3333, 0.6667, 0.5263], ["N", 0.3333, 0.1667, 0.5263], ["N", 0.5, 0.5, 0.5263], ["N", 0.6667, 0.8333, 0.5263], ["N", 0.5, 0.0, 0.5263], ["N", 0.6667, 0.3333, 0.5263], ["N", 0.8333, 0.6667, 0.5263], ["N", 0.8333, 0.1667, 0.5263], ["Ga", 0.0, 0.5, 0.4848], ["Ga", 0.1667, 0.8333, 0.4848], ["Ga", 0.0, 0.0, 0.4848], ["Ga", 0.1667, 0.3333, 0.4848], ["Ga", 0.3333, 0.6667, 0.4848], ["Ga", 0.3333, 0.1667, 0.4848], ["Ga", 0.5, 0.5, 0.4848], ["Ga", 0.6667, 0.8333, 0.4848], ["Ga", 0.5, 0.0, 0.4848], ["Ga", 0.6667, 0.3333, 0.4848], ["Ga", 0.8333, 0.6667, 0.4848], ["Ga", 0.8333, 0.1667, 0.4848], ["N", 0.1667, 0.6667, 0.4712], ["N", 0.3333, 1.0, 0.4712], ["N", 0.1667, 0.1667, 0.4712], ["N", 0.3333, 0.5, 0.4712], ["N", 0.5, 0.8333, 0.4712], ["N", 0.5, 0.3333, 0.4712], ["N", 0.6667, 0.6667, 0.4712], ["N", 0.8333, 1.0, 0.4712], ["N", 0.6667, 0.1667, 0.4712], ["N", 0.8333, 0.5, 0.4712], ["N", 0.0, 0.8333, 0.4712], ["N", 1.0, 0.3333, 0.4712], ["Ga", 0.1667, 0.6667, 0.4297], ["Ga", 0.3333, 1.0, 0.4297], ["Ga", 0.1667, 0.1667, 0.4297], ["Ga", 0.3333, 0.5, 0.4297], ["Ga", 0.5, 0.8333, 0.4297], ["Ga", 0.5, 0.3333, 0.4297], ["Ga", 0.6667, 0.6667, 0.4297], ["Ga", 0.8333, 1.0, 0.4297], ["Ga", 0.6667, 0.1667, 0.4297], ["Ga", 0.8333, 0.5, 0.4297], ["Ga", 0.0, 0.8333, 0.4297], ["Ga", 1.0, 0.3333, 0.4297], ["N", 0.0, 0.5, 0.4162], ["N", 0.1667, 0.8333, 0.4162], ["N", 0.0, 0.0, 0.4162], ["N", 0.1667, 0.3333, 0.4162], ["N", 0.3333, 0.6667, 0.4162], ["N", 0.3333, 0.1667, 0.4162], ["N", 0.5, 0.5, 0.4162], ["N", 0.6667, 0.8333, 0.4162], ["N", 0.5, 0.0, 0.4162], ["N", 0.6667, 0.3333, 0.4162], ["N", 0.8333, 0.6667, 0.4162], ["N", 0.8333, 0.1667, 0.4162], ["Ga", 0.0, 0.5, 0.3747], ["Ga", 0.1667, 0.8333, 0.3747], ["Ga", 0.0, 0.0, 0.3747], ["Ga", 0.1667, 0.3333, 0.3747], ["Ga", 0.3333, 0.6667, 0.3747], ["Ga", 0.3333, 0.1667, 0.3747], ["Ga", 0.5, 0.5, 0.3747], ["Ga", 0.6667, 0.8333, 0.3747], ["Ga", 0.5, 0.0, 0.3747], ["Ga", 0.6667, 0.3333, 0.3747], ["Ga", 0.8333, 0.6667, 0.3747], ["Ga", 0.8333, 0.1667, 0.3747], ["N", 0.1667, 0.6667, 0.3611], ["N", 0.3333, 1.0, 0.3611], ["N", 0.1667, 0.1667, 0.3611], ["N", 0.3333, 0.5, 0.3611], ["N", 0.5, 0.8333, 0.3611], ["N", 0.5, 0.3333, 0.3611], ["N", 0.6667, 0.6667, 0.3611], ["N", 0.8333, 1.0, 0.3611], ["N", 0.6667, 0.1667, 0.3611], ["N", 0.8333, 0.5, 0.3611], ["N", 0.0, 0.8333, 0.3611], ["N", 1.0, 0.3333, 0.3611], ["H", 0.3333, 1.0, 0.3395], ["H", 0.1667, 0.1667, 0.3395], ["H", 0.3333, 0.5, 0.3395], ["H", 0.5, 0.8333, 0.3395], ["H", 0.6667, 0.6667, 0.3395], ["H", 0.6667, 0.1667, 0.3395], ["H", 0.8333, 0.5, 0.3395], ["H", 0.0, 0.8333, 0.3395], ["H", 1.0, 0.3333, 0.3395], ["Ga", 1.0, 0.4992, 0.0022], ["Ga", 0.1636, 0.8337, 0.0006], ["Ga", 0.9926, 0.9982, 0.9986], ["Ga", 0.1644, 0.3295, 0.9975], ["Ga", 0.3352, 0.6661, 0.9998], ["Ga", 0.3296, 0.1654, 0.0037], ["Ga", 0.4986, 0.4989, 0.9982], ["Ga", 0.6646, 0.8317, 0.9998], ["Ga", 0.4973, 0.9986, 0.0002], ["Ga", 0.6681, 0.3372, 0.0017], ["Ga", 0.8358, 0.6705, 0.9999], ["Ga", 0.8279, 0.1647, 0.0023], ["N", 0.1677, 0.6681, 0.0131], ["N", 0.3324, 0.9975, 0.0144], ["N", 0.1592, 0.1643, 0.0137], ["N", 0.3301, 0.4967, 0.0125], ["N", 0.5, 0.8344, 0.0139], ["N", 0.4991, 0.3346, 0.0139], ["N", 0.6656, 0.6651, 0.0131], ["N", 0.8299, 0.9984, 0.0136], ["N", 0.6614, 0.166, 0.0139], ["N", 0.8351, 0.5026, 0.0148], ["N", 0.0008, 0.8377, 0.0139], ["N", 0.999, 0.331, 0.0138], ["Ga", 0.1675, 0.6674, 0.0549], ["Ga", 0.3336, 0.9992, 0.0555], ["Ga", 0.1642, 0.1665, 0.0549], ["Ga", 0.3327, 0.499, 0.0542], ["Ga", 0.5003, 0.8336, 0.055], ["Ga", 0.5004, 0.3347, 0.0552], ["Ga", 0.6664, 0.6661, 0.0545], ["Ga", 0.8332, 0.9991, 0.055], ["Ga", 0.6653, 0.1663, 0.0554], ["Ga", 0.8337, 0.5009, 0.0555], ["Ga", 0.0001, 0.8343, 0.055], ["Ga", 0.0009, 0.3331, 0.0551], ["N", 0.0, 0.5, 0.0686], ["N", 0.1667, 0.8333, 0.0686], ["N", 0.0, 0.0, 0.0686], ["N", 0.1667, 0.3333, 0.0686], ["N", 0.3333, 0.6667, 0.0686], ["N", 0.3333, 0.1667, 0.0686], ["N", 0.5, 0.5, 0.0686], ["N", 0.6667, 0.8333, 0.0686], ["N", 0.5, 0.0, 0.0686], ["N", 0.6667, 0.3333, 0.0686], ["N", 0.8333, 0.6667, 0.0686], ["N", 0.8333, 0.1667, 0.0686], ["Ga", 0.0, 0.5, 0.1101], ["Ga", 0.1667, 0.8333, 0.1101], ["Ga", 0.0, 0.0, 0.1101], ["Ga", 0.1667, 0.3333, 0.1101], ["Ga", 0.3333, 0.6667, 0.1101], ["Ga", 0.3333, 0.1667, 0.1101], ["Ga", 0.5, 0.5, 0.1101], ["Ga", 0.6667, 0.8333, 0.1101], ["Ga", 0.5, 0.0, 0.1101], ["Ga", 0.6667, 0.3333, 0.1101], ["Ga", 0.8333, 0.6667, 0.1101], ["Ga", 0.8333, 0.1667, 0.1101], ["N", 0.1667, 0.6667, 0.1237], ["N", 0.3333, 1.0, 0.1237], ["N", 0.1667, 0.1667, 0.1237], ["N", 0.3333, 0.5, 0.1237], ["N", 0.5, 0.8333, 0.1237], ["N", 0.5, 0.3333, 0.1237], ["N", 0.6667, 0.6667, 0.1237], ["N", 0.8333, 1.0, 0.1237], ["N", 0.6667, 0.1667, 0.1237], ["N", 0.8333, 0.5, 0.1237], ["N", 0.0, 0.8333, 0.1237], ["N", 1.0, 0.3333, 0.1237], ["Ga", 0.1667, 0.6667, 0.1652], ["Ga", 0.3333, 1.0, 0.1652], ["Ga", 0.1667, 0.1667, 0.1652], ["Ga", 0.3333, 0.5, 0.1652], ["Ga", 0.5, 0.8333, 0.1652], ["Ga", 0.5, 0.3333, 0.1652], ["Ga", 0.6667, 0.6667, 0.1652], ["Ga", 0.8333, 1.0, 0.1652], ["Ga", 0.6667, 0.1667, 0.1652], ["Ga", 0.8333, 0.5, 0.1652], ["Ga", 0.0, 0.8333, 0.1652], ["Ga", 1.0, 0.3333, 0.1652], ["N", 0.0, 0.5, 0.1788], ["N", 0.1667, 0.8333, 0.1788], ["N", 0.0, 0.0, 0.1788], ["N", 0.1667, 0.3333, 0.1788], ["N", 0.3333, 0.6667, 0.1788], ["N", 0.3333, 0.1667, 0.1788], ["N", 0.5, 0.5, 0.1788], ["N", 0.6667, 0.8333, 0.1788], ["N", 0.5, 0.0, 0.1788], ["N", 0.6667, 0.3333, 0.1788], ["N", 0.8333, 0.6667, 0.1788], ["N", 0.8333, 0.1667, 0.1788], ["Ga", 0.0, 0.5, 0.2203], ["Ga", 0.1667, 0.8333, 0.2203], ["Ga", 0.0, 0.0, 0.2203], ["Ga", 0.1667, 0.3333, 0.2203], ["Ga", 0.3333, 0.6667, 0.2203], ["Ga", 0.3333, 0.1667, 0.2203], ["Ga", 0.5, 0.5, 0.2203], ["Ga", 0.6667, 0.8333, 0.2203], ["Ga", 0.5, 0.0, 0.2203], ["Ga", 0.6667, 0.3333, 0.2203], ["Ga", 0.8333, 0.6667, 0.2203], ["Ga", 0.8333, 0.1667, 0.2203], ["N", 0.1667, 0.6667, 0.2339], ["N", 0.3333, 1.0, 0.2339], ["N", 0.1667, 0.1667, 0.2339], ["N", 0.3333, 0.5, 0.2339], ["N", 0.5, 0.8333, 0.2339], ["N", 0.5, 0.3333, 0.2339], ["N", 0.6667, 0.6667, 0.2339], ["N", 0.8333, 1.0, 0.2339], ["N", 0.6667, 0.1667, 0.2339], ["N", 0.8333, 0.5, 0.2339], ["N", 0.0, 0.8333, 0.2339], ["N", 1.0, 0.3333, 0.2339], ["H", 0.3333, 1.0, 0.2555], ["H", 0.1667, 0.1667, 0.2555], ["H", 0.3333, 0.5, 0.2555], ["H", 0.5, 0.8333, 0.2555], ["H", 0.6667, 0.6667, 0.2555], ["H", 0.6667, 0.1667, 0.2555], ["H", 0.8333, 0.5, 0.2555], ["H", 0.0, 0.8333, 0.2555], ["H", 1.0, 0.3333, 0.2555], ["Ga", 0.1873, 0.0206, 0.6474], ["La", 0.8526, 0.5655, 0.8287], ["O", 0.5832, 0.5335, 0.755], ["O", 0.7999, 0.7119, 0.7977], ["Ga", 0.1885, 0.7632, 0.8249], ["Ga", 0.2985, 0.6586, 0.8882], ["O", 0.0518, 0.6803, 0.7963], ["O", 0.4916, 0.9947, 0.959], ["O", 0.6724, 0.8289, 0.6362], ["O", 0.9301, 0.7418, 0.7432], ["La", 0.4869, 0.2836, 0.9331], ["O", 0.4254, 0.6258, 0.9072], ["O", 0.2115, 0.0707, 0.9125], ["O", 0.1658, 0.2559, 0.8533], ["O", 0.6193, 0.6506, 0.6926], ["O", 0.26, 0.7765, 0.9098], ["La", 0.8301, 0.799, 0.6697], ["O", 0.6296, 0.0678, 0.8204], ["O", 0.4055, 0.7852, 0.8584], ["La", 0.3982, 0.5467, 0.6678], ["O", 0.6849, 0.8424, 0.8513], ["O", 0.208, 0.0034, 0.7412], ["O", 0.832, 0.1648, 0.6346], ["O", 0.9486, 0.0466, 0.7723], ["Ga", 0.5258, 0.6607, 0.9408], ["La", 0.3528, 0.2288, 0.7198], ["O", 0.1977, 0.8708, 0.6324], ["La", 0.4247, 0.3895, 0.7956], ["Ga", 0.16, 0.0109, 0.9484], ["Ga", 0.411, 0.7011, 0.8245], ["Ga", 0.5726, 0.6576, 0.7296], ["O", 0.4915, 0.496, 0.9592], ["O", 0.8167, 0.1693, 0.963], ["Ga", 0.1508, 0.8971, 0.7089], ["O", 0.5799, 0.2449, 0.7314], ["Ga", 0.327, 0.8233, 0.9457], ["O", 0.5626, 0.9438, 0.7091], ["Ga", 0.4663, 0.079, 0.8148], ["O", 0.6892, 0.7028, 0.9178], ["O", 0.8295, 0.6984, 0.8676], ["O", 0.0131, 0.7611, 0.6863], ["O", 0.2383, 0.7894, 0.71], ["O", 0.8867, 0.1183, 0.8277], ["La", 0.608, 0.0064, 0.8683], ["La", 0.1691, 0.6881, 0.6631], ["O", 0.6979, 0.9751, 0.9136], ["O", 0.4578, 0.1163, 0.8529], ["O", 0.3029, 0.9221, 0.8051], ["O", 0.5997, 0.4416, 0.834], ["Ga", 0.8123, 0.2117, 0.8094], ["O", 0.4919, 0.7822, 0.7924], ["O", 0.6665, 0.8273, 0.7482], ["O", 0.2132, 0.0504, 0.6848], ["O", 0.1507, 0.5519, 0.7544], ["O", 0.3472, 0.1646, 0.6299], ["Ga", 0.8251, 0.4881, 0.6481], ["Ga", 0.1053, 0.2322, 0.769], ["O", 0.1855, 0.3635, 0.6354], ["Ga", 0.5019, 0.3153, 0.6451], ["O", 0.5142, 0.2266, 0.7901], ["O", 0.6442, 0.1958, 0.9132], ["O", 0.6616, 0.8294, 0.961], ["Ga", 0.7725, 0.6205, 0.7634], ["Ga", 0.7956, 0.8871, 0.9286], ["La", 0.0716, 0.9071, 0.781], ["O", 0.7791, 0.2133, 0.6921], ["O", 0.0879, 0.7247, 0.857], ["Ga", 0.1982, 0.4326, 0.8397], ["O", 0.8482, 0.0099, 0.6855], ["Ga", 0.675, 0.2964, 0.6977], ["O", 0.7534, 0.1783, 0.7713], ["Ga", 0.8171, 0.3401, 0.8972], ["Ga", 0.0808, 0.5064, 0.7906], ["O", 0.5036, 0.4733, 0.6334], ["Ga", 0.0627, 0.1339, 0.8244], ["La", 0.8023, 0.0665, 0.731], ["O", 0.6692, 0.3339, 0.6313], ["O", 0.9833, 0.9801, 0.9583], ["La", 0.5779, 0.5976, 0.8735], ["O", 0.2867, 0.3516, 0.7537], ["O", 0.9862, 0.4809, 0.9627], ["O", 0.8716, 0.5165, 0.9111], ["O", 0.186, 0.8574, 0.9605], ["O", 0.8018, 0.4679, 0.7645], ["O", 0.808, 0.4776, 0.6867], ["O", 0.3588, 0.6892, 0.961], ["Ga", 0.8438, 0.5143, 0.9493], ["O", 0.1744, 0.4838, 0.8756], ["O", 0.8734, 0.6778, 0.9622], ["La", 0.7349, 0.8891, 0.7981], ["O", 0.0361, 0.2726, 0.735], ["O", 0.2636, 0.353, 0.6947], ["O", 0.7502, 0.3264, 0.8616], ["O", 0.0223, 0.0033, 0.6349], ["O", 0.3111, 0.1573, 0.9655], ["O", 0.1979, 0.1632, 0.7973], ["La", 0.0282, 0.7674, 0.8979], ["Ga", 0.981, 0.3228, 0.9482], ["O", 0.5038, 0.3653, 0.8895], ["O", 0.6826, 0.3604, 0.9628], ["La", 0.1145, 0.2121, 0.8994], ["O", 0.1304, 0.3615, 0.801], ["O", 0.5125, 0.2729, 0.6809], ["O", 0.9937, 0.9466, 0.8331], ["O", 0.9317, 0.9598, 0.8972], ["O", 0.3993, 0.5312, 0.8336], ["O", 0.388, 0.6154, 0.7225], ["La", 0.649, 0.9992, 0.6641], ["Ga", 0.5673, 0.3021, 0.8597], ["O", 0.8335, 0.6461, 0.6332], ["La", 0.4098, 0.8177, 0.7434], ["Ga", 0.2076, 0.4434, 0.7262], ["Ga", 0.6638, 0.0785, 0.939], ["O", 0.9421, 0.2868, 0.9104], ["O", 0.9147, 0.4011, 0.8115], ["La", 0.0167, 0.2619, 0.67], ["La", 0.9844, 0.5726, 0.7253], ["Ga", 0.8618, 0.8788, 0.8612], ["O", 0.1226, 0.4961, 0.6935], ["Ga", 0.6659, 0.282, 0.7655], ["O", 0.3508, 0.6936, 0.6362], ["O", 0.2155, 0.6084, 0.8202], ["O", 0.9866, 0.498, 0.6348], ["O", 0.132, 0.3103, 0.9585]]}, "definitions": "The barrier for holes is the channel's valence edge less the insulator's, and that for electrons is the insulator's conduction edge less the channel's. By our own rule, the glass's valence edge passes over one filled level for every 20 anions, which in oxides usually puts it 0.2 to 0.7 eV under the highest, and with nitrogen can put it further. Its conduction edge passes over up to as many empty levels that are spread over fewer than ten atoms.", "run_times": ["r²SCAN and HSE06 on the channel's crystal (4 atoms): 11 s on 16 vCPUs (Intel Xeon).", "melt, quench and vibrations of the glass with PET-MAD, 6 runs (105 atoms): 949 to 1,960 s each on 4 vCPUs (AMD EPYC, Intel Xeon).", "r²SCAN relaxation of the glass in the DFT code, 6 runs (105 atoms): 133 to 322 s each on 16 vCPUs (AMD EPYC).", "levels of the glass in the DFT code, once with HSE06 and twice with dielectric-dependent PBE0, 6 runs (105 atoms): 443 to 688 s each on 16 vCPUs (AMD EPYC, Intel Xeon).", "melt and quench of the insulator on the channel with PET-MAD, 10 runs (292 atoms): 711 to 6,301 s each on 16 vCPUs (AMD EPYC, Intel Xeon).", "r²SCAN relaxation of the stack in the DFT code, 10 runs (382 atoms): 344 to 1,364 s each on 16 vCPUs (AMD EPYC, Intel Xeon)."]}